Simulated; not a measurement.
{"formula": "Ca2Mg", "space_group": "I4/mmm", "property": "Bader charges", "method": {"name": "r²SCAN, with Bader's analysis of the density", "program": "our DFT code", "known_error": "In our tests on over 100 crystals, our DFT code's and VASP's mean charges of an element differed by 0.01 e in the median, and by about 0.3 e at most, in perchlorates, where our DFT code's match a calculation with all the electrons."}, "notes": ["A Bader charge is not an oxidation state: in a salt it's usually smaller, and in an alloy it also counts how the atoms share the space.", "Our own script averages the atoms' charges, and gives any maximum of the density on a bond between two like atoms of a non-metal or metalloid to those atoms.", "Electrons between the atoms, as in an electride, count as an atom's unless the density has a maximum there."], "values": {"mean_charges_e": {"Ca": 1.07, "Mg": -2.15}, "mean_basin_volumes_Å3": {"Ca": 22.0, "Mg": 62.2}}, "structure": {"cell": {"a": 3.96, "c": 13.546}, "sites": [["Ca", "4e", 0, 0, 0.3529], ["Mg", "2a", 0, 0, 0]], "relaxed_in": "r²SCAN", "starting_structure": "a calculated one from the Materials Project"}, "ground_state": {"method": "r²SCAN", "program": "our DFT code", "energy_above_hull_meV_per_atom": 17, "magnetic_order": "none"}, "notes_on_the_results": {"notes": ["The remaining notes are on the crystal's structure and ground state.", "The crystal's relaxation began in space group C2/m with 6 atoms in the primitive cell, and ended within 0.03 Å of the higher symmetry of space group I4/mmm."]}, "run_times": {"this_property": ["Our DFT code, r²SCAN single point with Bader charges (3 atoms, 2,304 k-points): 22 s on 4 vCPUs (Intel Xeon)."]}}